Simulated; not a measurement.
{"formula": "GdTa3O9", "space_group": "Pnma", "property": "effective masses", "method": {"name": "r²SCAN without spin–orbit coupling or phonons, as the bare bands' conductivity masses, averaged over each edge's carriers at 300 K", "program": "The DFT code and BoltzTraP2 26.3.1", "known_error": "We have no test on magnets, whose masses depend strongly on the functional."}, "notes": ["A carrier's mass is the harmonic mean over directions.", "The distance to the next band is the least at one k-point, among the states within 0.1 eV of the edge.", "Spin–orbit coupling on its heavy atoms can change the masses markedly.", "The moments are held in their order, which a real crystal may have lost at 300 K. Another order, even of nearly the same energy, can halve or double a heavy mass.", "The remaining notes are on the crystal's structure and ground state.", "In a wide-gap oxide of Ti, V, Nb, Ta, Mo or W, the gap in r²SCAN is typically 0 to 15% below the measured edge of absorption, by our tests.", "r²SCAN can choose the wrong magnetic order, or give one to a crystal that really has none."], "caution": "The crystal's structure or ground state is in some doubt; see the notes after the results.", "structure": {"cell": {"a": 6.453, "b": 7.604, "c": 12.496}, "sites": [["Gd", "4c", 0.0561, 0.25, 0.4686], ["Ta", "4a", 0, 0, 0], ["Ta", "8d", 0.204, 0.0024, 0.7133], ["O", "4c", 0.1649, 0.25, 0.6714], ["O", "4c", 0.2997, 0.25, 0.1947], ["O", "4c", 0.4296, 0.25, 0.4735], ["O", "8d", 0.015, 0.0432, 0.8429], ["O", "8d", 0.1047, 0.0333, 0.332], ["O", "8d", 0.207, 0.5298, 0.5376]], "relaxed_in": "r²SCAN", "starting_structure": "a calculated one from the Alexandria database"}, "values": {"electron_mass_mₑ": 1.4, "electron_masses_by_direction_mₑ": {"along b": 0.56, "along c": 4.5, "along a": 12}, "electron_density_of_states_mass_mₑ": 3.3, "effective_density_of_conduction_states_at_300_K_per_cm3": 1.5e+20, "conduction_bottom_at": "Γ", "distance_to_the_next_conduction_band_of_its_spin_eV": 0.0, "hole_mass_mₑ": 2.4, "hole_masses_by_direction_mₑ": {"along c": 2.1, "along b": 2.6, "along a": 2.7}, "hole_density_of_states_mass_mₑ": 2.1, "effective_density_of_valence_states_at_300_K_per_cm3": 7.8e+19, "valence_top_at": "Γ", "distance_to_the_next_valence_band_of_its_spin_eV": 0.04}, "ground_state": {"method": "r²SCAN", "program": "dft", "energy_above_hull_meV_per_atom": 10, "magnetic_order": "antiferromagnetic", "kind_of_order_is_decided_in_this_method": false}, "notes_on_the_results": {"notes": ["The remaining notes are on the crystal's structure and ground state.", "The crystal lies 10 meV per atom above another structure of this formula, one from the Materials Project in space group P2_1/m.", "The magnetic order is undecided, since the lowest states are too close to rank with confidence."]}, "run_times": {"this_property": ["r²SCAN single point with band energies, 9 runs (52 atoms, 72 k-points, spin-polarised): from 61 s (bands at 1 k-point) to 5.9 min (bands at 160 k-points) on 16 vCPUs, summing to 35 min.", "BoltzTraP2, band interpolation and Boltzmann transport (52 atoms, 22 bands, 393 irreducible k-points): 8 s on 4 vCPUs (Intel Xeon).", "Together these used 9.5 vCPU-hours."]}}